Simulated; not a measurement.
{"formula": "Ca4PtZn3", "space_group": "Pmm2", "property": "optical response and colour of a metal", "method": {"name": "r²SCAN", "program": "dft", "known_error": "In our tests on 21 metals, its reflectance near 633 nm missed the measured one by 4 percentage points in the median, but by 19 to 28 in copper, TiN and AuAl₂, and in an earlier test by 38 in VN."}, "notes": ["The spectrum is that of independent particles, without local fields or spin–orbit coupling. The free electrons' damping isn't calculated, but taken as 0.1 eV. The transitions between bands are smeared by 0.1 eV, and their lifetimes, which would smooth peaks and dips, are left out.", "A reflectance is a flat surface's at normal incidence, and the colour is that of its mirror reflection in daylight. They and ε are means over polarisations. The film is free-standing and has that mean ε, and the sunlight is AM1.5G. The sphere is far smaller than the wavelength, and a value for a range is a mean over photon energy.", "The lowest plasmon is taken as the first energy at which ε₁ rises through zero with an ε₂ under 2, or under 5 if that zero is sharp. The strongest peak of energy loss can lie far higher. Over 8 eV ε₁ often grazes zero, so the plasmon can be many eV wide, and another zero could have counted. Its energy hasn't been tested against measurement."], "structure": {"cell": {"a": 4.176, "b": 4.364, "c": 11.059}, "sites": [["Ca", "1a", 0, 0, 0], ["Ca", "1b", 0, 0.5, 0.3036], ["Ca", "1c", 0.5, 0, 0.5252], ["Ca", "1d", 0.5, 0.5, 0.7981], ["Pt", "1a", 0, 0, 0.7198], ["Zn", "1b", 0, 0.5, 0.5983], ["Zn", "1c", 0.5, 0, 0.2188], ["Zn", "1d", 0.5, 0.5, 0.0938]], "relaxed_in": "r²SCAN", "starting_structure": "a calculated one from the Alexandria database"}, "values": {"unscreened_plasma_energy_of_free_electrons_eV": 3.98, "least_unscreened_plasma_energy_over_polarisations_eV": 2.8, "polarisation_of_plasmon_and_onset": "along b", "lowest_plasmon_eV": 10.78, "interband_onset_eV": null, "reflectance_percent": {"450 nm": 55, "550 nm": 60, "633 nm": 66, "650 nm": 68}, "permittivity_at_633_nm": {"ε1": -8.8, "ε2": 8.8}, "interband_ε2": {"0.5 eV": 83, "0.75 eV": 41, "1 eV": 25, "1.25 eV": 16, "1.5 eV": 14, "2 eV": 8.3, "3 eV": 4.7, "5 eV": 3.6}, "plasmonic_quality_−ε1/ε2_at_633_nm": 1.0, "colour_CIELAB": {"L*": 82, "a*": 1, "b*": 6, "C*": 6}, "sunlight_absorbed_by_an_opaque_piece_percent": 32, "daylight_through_a_10_nm_film_percent": 44, "width_of_hyperbolic_range_eV": 0.0, "absorption_of_a_small_sphere_in_water_um2_per_um3": {"400 to 700 nm": 37, "700 to 1350 nm": 5.7}, "mean_interband_ε2_from_800_to_2500_nm": 31}, "ground_state": {"method": "r²SCAN", "program": "dft", "energy_above_hull_meV_per_atom": 25, "magnetic_order": "none"}, "notes_on_the_results": {"notes": ["The free electrons' plasma energy is 3.98 eV (3.9 along a, 5.0 along b and 2.8 along c). The plasmon is given for light polarised along b, where the crystal conducts best. That polarisation's ε₁ first rises through zero at 4.38 eV, but with an ε₂ of 3.6 that is too damped to count as a plasmon. With such a loss a zero counts only if its width is under a fifth of its energy, and this one's width is 2.94 eV. The lowest zero that is sharp, or has little loss, is the plasmon at 10.78 eV.", "Up to 8 eV, the mean ε₂ of the transitions between bands has a local peak of 4.5 at 4.5 eV. For light polarised along b, the ε₂ of the transitions between bands is already over 1 at 0.3 eV, the lowest energy that is looked at, so no onset is given. A clear window, in which it stays under 1 just above the plasmon, is looked for only where the plasmon lies under 5 eV.", "At 633 nm, by axis, ε is −5.3 + 6.8i along a, −11 + 8.1i along b and −10 + 11i along c. Depending on the polarisation, it reflects 58% along a, 72% along b and 68% along c, a contrast of 15 points by the unrounded values.", "Between 0.5 and 5 eV, a small sphere of it in water absorbs with its most prominent peak at 3.56 eV, where its cross-section for each volume is 86 μm² per μm³ and ε is −2.4 + 3.4i for the polarisation that absorbs most. The sphere's plasmon needs ε₁ near −3.5 and a small ε₂.", "From 4.72 eV to 5.16 eV, ε₁ is negative for one polarisation and positive for another, and that is the widest of several such stretches. But to count as hyperbolic it has to be larger in size than ε₂ in both, and no such range is 0.05 eV wide. Within that stretch it comes nearest at 4.84 eV, where ε is 0.36 + 3.5i along a, −1.6 + 4.3i along b and −1.0 + 3.8i along c."]}, "run_times": {"this_property": ["r²SCAN single point with independent-particle optics (8 atoms, 288 k-points, 81 empty bands): 24 min on 4 vCPUs (AMD EPYC)."]}}